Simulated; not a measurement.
{"formula": "ScMoF6", "space_group": "Fm-3m", "property": "infrared spectrum", "method": {"name": "r²SCAN+U (U = 2.7 eV on Mo), from the harmonic vibrations at Γ and the Born charges, with those charges from Berry phases, and with the electronic permittivity in HSE06", "program": "dft", "known_error": "In our tests of r²SCAN on 200 measured infrared and Raman lines of 41 crystals, half of the frequencies were within 1.6% and nine in ten within 7%, soft ones worst, but no intensity was compared with a measurement; none of those tests was on a magnet."}, "notes": ["In our tests HSE06's electronic permittivity was 5% below the measured one in MnO, and 7 to 25% below PBEsol+U's in four oxides.", "By symmetry, the optical modes are A1g + Eg + T2g, seen in Raman spectra alone; 3T1u, seen in infrared spectra alone; and T1g + T2u, seen in neither.", "Only a few kinds of bond are examined in naming a mode's motion, so it may also stretch others.", "The magnetic order has less symmetry than the atoms, and the modes are averaged over its domains, so any splitting that it causes is left out.", "The lines are at their harmonic, transverse frequencies, and a negative one is imaginary. Stability away from Γ wasn't calculated. Intensities are areas, averaged over directions and for a mole of the formula as it's written. A relative one has the largest as 100, and is null where symmetry forbids the line. Only the main shares of the kinetic energy are given.", "The remaining notes are on the crystal's structure and ground state.", "The gap in r²SCAN+U may be too narrow, but a U on Mo or W can also open a gap in a crystal that is really a metal.", "r²SCAN+U can choose the wrong magnetic order, or give one to a crystal that really has none."], "caution": "Some of these results are doubtful; see the notes after them.", "structure": {"cell": {"a": 8.139}, "sites": [["Sc", "4a", 0, 0, 0], ["Mo", "4b", 0.5, 0.5, 0.5], ["F", "24e", 0.2471, 0, 0]], "relaxed_in": "r²SCAN+U (U = 2.7 eV on Mo)", "starting_structure": "a calculated one, made by putting other elements into a structure from the Materials Project or the Crystallography Open Database and relaxing it with the learned potential PET-OMat"}, "values": {"infrared_active_lines": 3, "strongest_line_cm-1": null, "as_calculated_for_the_unstable_structure": {"strongest_line_cm-1": 491, "its_intensity_km_per_mol": 3327, "total_intensity_km_per_mol": 3873, "highest_polar_longitudinal_frequency_cm-1": 670, "lines": [{"frequency_cm-1": -34, "symmetry": "T1g", "relative_intensity": null, "raman_active": false, "kinetic_energy": "F 100%"}, {"frequency_cm-1": 164, "symmetry": "T2u", "relative_intensity": null, "raman_active": false, "kinetic_energy": "F 100%"}, {"frequency_cm-1": 216, "symmetry": "T2g", "relative_intensity": null, "raman_active": true, "kinetic_energy": "F 100%"}, {"frequency_cm-1": 218, "symmetry": "T1u", "relative_intensity": 13, "raman_active": false, "kinetic_energy": "F 73%, Mo 18%"}, {"frequency_cm-1": 346, "symmetry": "T1u", "relative_intensity": 3, "raman_active": false, "kinetic_energy": "Sc 63%, Mo 36%"}, {"frequency_cm-1": 491, "symmetry": "T1u", "relative_intensity": 100, "raman_active": false, "kinetic_energy": "F 81%", "motion": "stretches Sc–F and Mo–F"}, {"frequency_cm-1": 517, "symmetry": "Eg", "relative_intensity": null, "raman_active": true, "kinetic_energy": "F 100%", "motion": "stretches Mo–F and Sc–F"}, {"frequency_cm-1": 654, "symmetry": "A1g", "relative_intensity": null, "raman_active": true, "kinetic_energy": "F 100%", "motion": "stretches Mo–F and Sc–F"}]}}, "ground_state": {"method": "r²SCAN+U", "program": "dft", "energy_above_hull_meV_per_atom": 6, "magnetic_order": "antiferromagnetic"}, "notes_on_the_results": {"notes": ["No line or strength counts as a value, since the structure is unstable.", "The Born charges, as means over directions and each element's atoms, are 4.09 for Sc, 3.50 for Mo and −1.26 for F. A line's dipole needn't follow from the mean Born charges, since their principal values run from −2.69 to −0.55 for F. A flat surface's strongest phonon polariton, at which the permittivity is −1, lies at 617 cm⁻¹.", "An imaginary frequency means that in r²SCAN+U the crystal would distort along that vibration. Moving the atoms along the vibration at 34i cm⁻¹ would lower the space group to I4/m, R-3 or C2/m, or further, depending on how its components are combined."]}, "run_times": {"this_property": ["r²SCAN+U finite-difference Γ-point phonons with their ground state (16 atoms, 36 k-points, spin-polarised): 66 s on 16 vCPUs (AMD EPYC).", "r²SCAN+U single point with Berry-phase polarisation, 10 runs (16 atoms, 48 k-points, spin-polarised): 12 to 29 s each on 4 vCPUs (AMD EPYC), summing to 4.0 min.", "r²SCAN+U single point with Berry-phase polarisation (16 atoms, 48 k-points, spin-polarised): 14 s on 16 vCPUs (AMD EPYC).", "HSE06 single point (16 atoms, 8 k-points, spin-polarised): 10 s on 16 vCPUs (AMD EPYC).", "HSE06 DFPT permittivity and Born charges with their ground state (16 atoms, 8 k-points, spin-polarised): 3.4 min on 16 vCPUs (AMD EPYC).", "Together these used 93 vCPU-minutes."]}}